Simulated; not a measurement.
{"formula": "La2Sn3Bi3", "space_group": "Pmmm", "property": "Mössbauer parameters", "of": {"nucleus": "119Sn"}, "method": {"name": "r²SCAN+rVV10", "program": "dft", "known_error": "In our tests its isomer shifts missed 27 measured ones by 0.12 mm/s on average, and its splittings were typically a quarter off, and too large for tin(II)."}, "notes": ["The parameters are for atoms at rest. Velocities are for the γ ray of 23.87 keV. The splitting has the sign of eQVzz, for the excited level's tabulated quadrupole moment Q of −132 mb (Stone, IAEA, INDC(NDS)-0833, 2021). A site's number counts its element's sites in the structure's order.", "The isomer shift is against CaSnO₃ or SnO₂, from the density at the nucleus by a straight line that is fitted to the measured shifts of 27 sites. How well it ranks similar crystals hasn't been tested.", "Spin–orbit coupling is left out, which can move the gradients at and beside Sn and Bi. In our tests it moved some heavy elements' by next to nothing, and Bi's in Bi₂Se₃ by over half."], "values": {"sites": {"Sn1": {"isomer_shift_mm_per_s": 2.56, "quadrupole_splitting_mm_per_s": -1.76, "Vzz_1e21_V_per_m2": 21.2, "asymmetry": 0.06, "Vzz_axis": "along b"}, "Sn2": {"isomer_shift_mm_per_s": 2.5, "quadrupole_splitting_mm_per_s": -1.16, "Vzz_1e21_V_per_m2": 13.9, "asymmetry": 0.15, "Vzz_axis": "along a"}, "Sn3": {"isomer_shift_mm_per_s": 2.7, "quadrupole_splitting_mm_per_s": -1.18, "Vzz_1e21_V_per_m2": 14.2, "asymmetry": 0.13, "Vzz_axis": "along a"}}, "mean_isomer_shift_mm_per_s": 2.59}, "structure": {"cell": {"a": 4.667, "b": 4.935, "c": 10.128}, "sites": [["La", "2q", 0, 0, 0.2427], ["Sn", "1b", 0.5, 0, 0], ["Sn", "1e", 0, 0.5, 0], ["Sn", "1g", 0, 0.5, 0.5], ["Bi", "1d", 0.5, 0, 0.5], ["Bi", "2t", 0.5, 0.5, 0.2418]], "relaxed_in": "r²SCAN+rVV10", "starting_structure": "a calculated one, made by putting other elements into a structure from the Materials Project or the Crystallography Open Database and relaxing it with the learned potential PET-OMat"}, "ground_state": {"method": "r²SCAN+rVV10", "program": "dft", "energy_above_hull_meV_per_atom": 57, "magnetic_order": "none"}, "notes_on_the_results": {"notes": ["By Löwdin's projections, Sn1's valence shell holds 1.57 s and 2.51 p electrons, of which the p orbital along the axis of Vzz holds 0.69 electrons, and the two across it 0.91 each on average; Sn2's valence shell holds 1.57 s and 2.51 p electrons, of which the p orbital along the axis of Vzz holds 0.74 electrons, and the two across it 0.88 each on average; Sn3's valence shell holds 1.66 s and 2.48 p electrons, of which the p orbital along the axis of Vzz holds 0.72 electrons, and the two across it 0.88 each on average. These counts move charge from anions to cations, so they compare only between sites with like neighbours, and to about 0.03 electron. In our tests such counts followed large changes of a gradient, but not always those of about 10%. In a few test crystals an s electron was worth about +3.6 mm/s of shift, and a p electron −0.4."]}, "run_times": {"this_property": ["r²SCAN+rVV10 single point with electric field gradients, 2 runs (8 atoms): 17 s (784 k-points) and 29 s (1,716 k-points) on 16 vCPUs (AMD EPYC).", "r²SCAN+rVV10 single point (8 atoms, 384 k-points): 15 s on 16 vCPUs (AMD EPYC).", "Together these used 16 vCPU-minutes."]}}